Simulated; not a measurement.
{"formula": "Ag4S2F", "space_group": "Cmcm", "property": "band gap", "method": {"name": "HSE06, without phonons or spin–orbit coupling", "program": "dft", "known_error": "In our tests HSE06 closed several narrow gaps, of up to 0.3 eV, and an optical one of 0.75 eV. A zero can also be false where the real crystal has a lower symmetry."}, "notes": ["The calculation keeps the crystal's symmetry, so it could miss a gap that needs orbitals or charges to order, or atoms to pair."], "caution": "The crystal's structure or ground state is in some doubt; see the notes after the results.", "values": {"band_gap_eV": 0.0}, "structure": {"cell": {"a": 3.611, "b": 8.637, "c": 15.964}, "sites": [["Ag", "4a", 0, 0, 0], ["Ag", "4c", 0, 0.4082, 0.25], ["Ag", "8f", 0, 0.3132, 0.6365], ["S", "8f", 0, 0.3947, 0.0948], ["F", "4c", 0, 0.1176, 0.25]], "relaxed_in": "r²SCAN", "starting_structure": "a calculated one from the Alexandria database"}, "ground_state": {"method": "r²SCAN", "program": "dft", "energy_above_hull_meV_per_atom": 29, "band_gap_eV": 0.0, "magnetic_order": "none"}, "notes_on_the_results": {"notes": ["The remaining notes are on the crystal's structure and ground state.", "The crystal's relaxation moved far from the starting structure."]}, "run_times": {"this_property": ["HSE06 single point with band energies (14 atoms, 96 k-points, bands at 4 k-points): 1.9 min on 16 vCPUs (Intel Xeon).", "HSE06 single point (14 atoms, 96 k-points): 26 s on 16 vCPUs (AMD EPYC).", "Together these used 38 vCPU-minutes."]}}